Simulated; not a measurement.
{"formula": "Ni2Pt3", "space_group": "R-3m", "property": "relaxed structure and formation energy", "method": {"name": "r²SCAN", "program": "our DFT code", "known_error": "On magnetic metals in our tests, it missed measured formation enthalpies by 0.08 eV per atom and volumes by 2% on average. Its competing phases and elements may have used one too. Put on one zero, their energies agreed within 0.13 meV per atom in nine of ten, but about one magnetic run in fifty ended in another state."}, "notes": ["A learned potential took the relaxation's first steps, and DFT finished it. No distortion of lower symmetry was looked for, except any that an order of spins or orbitals brings, so the crystal may be unstable against one.", "The values with spin–orbit coupling rest on a further run, with no atom moved and the spins started along c. All the others leave it out. In our tests on six compounds, our DFT code and VASP differed by 0.01 eV per atom on average in the coupling's effect on the formation energy.", "The hull is built from a list of measured and predicted phases of these elements, in the same method. Most of those were relaxed by a learned potential and then loosely by DFT, which in a few left the potential's cell as it was.", "In our tests the cohesive energies of 22 transition metals missed by 0.4 eV per atom on average, and a compound carries its elements' errors in proportion.", "The states at the Fermi level are averaged over about 0.1 eV.", "A label such as Pt1 counts that element's sites, in the structure's order.", "The formation energy is relative to ferromagnetic fcc Ni and fcc Pt.", "r²SCAN can give a metal moments that are too large, or that the real one lacks, and can choose the wrong order."], "values": {"formation_energy_eV_per_atom": -0.128, "energy_above_hull_meV_per_atom": 0, "cohesive_energy_eV_per_atom": 5.4, "band_gap_eV": 0.0, "states_at_fermi_level_per_eV_per_atom": 0.47, "unenhanced_sommerfeld_coefficient_mJ_per_K2_per_mol_of_atoms": 1.1, "density_g_per_cm3": 16.85, "volume_Å3_per_atom": 13.85, "magnetic_order": "antiferromagnetic", "kind_of_order_is_decided_in_this_method": true, "net_moment_μB_per_formula_unit": 0.0, "formation_energy_with_spin_orbit_eV_per_atom": -0.113, "band_gap_with_spin_orbit_eV": 0.0, "states_at_fermi_level_with_spin_orbit_per_eV_per_atom": 0.51, "dimensions_of_bonding": 3, "is_polar": false, "nearest_neighbours_Å": {"Ni–Pt": 2.59}, "neighbours": {"Ni": "6 Pt (3 at 2.59 and 3 at 2.63 Å) and 6 Ni at 2.72 Å [cuboctahedron]", "Pt1": "6 Ni at 2.63 Å and 6 Pt at 2.72 Å [cuboctahedron]", "Pt2": "3 Ni at 2.59 Å and 9 Pt (6 at 2.72 and 3 at 2.90 Å) [cuboctahedron]"}, "lowest_mixture_of_other_formulas": [{"formula": "NiPt2", "space_group": "I4/mmm", "share_of_atoms": 0.6, "formation_energy_eV_per_atom": -0.125, "structure_is_from": "Alexandria"}, {"formula": "NiPt", "space_group": "P4/mmm", "share_of_atoms": 0.4, "formation_energy_eV_per_atom": -0.132, "structure_is_from": "the Materials Project"}], "energy_above_that_mixture_meV_per_atom": 0}, "structure": {"cell": {"a": 2.723, "c": 32.347}, "sites": [["Ni", "6c", 0, 0, 0.3987], ["Pt", "3a", 0, 0, 0], ["Pt", "6c", 0, 0, 0.2044]], "relaxed_in": "r²SCAN", "before_relaxation": {"source": "a calculated one from the Alexandria database", "space_group": "R-3m", "cell": {"a": 2.74, "c": 32.504}, "sites": [["Ni", "6c", 0, 0, 0.3983], ["Pt", "3a", 0, 0, 0], ["Pt", "6c", 0, 0, 0.204]]}}, "notes_on_the_results": {"notes": ["Another structure of this formula, one from Alexandria in space group P-1, lies 41 meV per atom above the crystal."]}, "run_times": {"relaxation_and_ground_state": ["The learned potential PET-OMat, first guess at the structure, which DFT may not use (5 atoms): 8 s on 4 vCPUs (Intel Xeon).", "Our DFT code, r²SCAN single point, 11 runs: from 7 s (5 atoms, 675 k-points, light settings) to 37 s (5 atoms, 1,568 k-points, spin-polarised) on 4 vCPUs (AMD EPYC), summing to 3.3 min.", "Our DFT code, r²SCAN single point, 7 runs (spin-polarised): from 12 s (10 atoms, 392 k-points, light settings) to 58 s (20 atoms, 400 k-points, light settings) on 16 vCPUs (AMD EPYC), summing to 2.4 min.", "Our DFT code, r²SCAN relaxation, 4 runs (spin-polarised): from 10 s (5 atoms, 675 k-points, 6 steps) to 22 s (10 atoms, 784 k-points, 4 steps) on 16 vCPUs (AMD EPYC), summing to 65 s.", "Our DFT code, r²SCAN single point with band energies (10 atoms, 784 k-points, bands at 165 k-points, spin-polarised): 30 s on 16 vCPUs (AMD EPYC).", "Our DFT code, r²SCAN single point with density of states (10 atoms, 169 k-points, 1,352-point k-mesh for the density of states, spin-polarised): 16 s on 16 vCPUs (AMD EPYC).", "Our DFT code, r²SCAN+SOC single point with density of states (10 atoms, 169 k-points, 1,352-point k-mesh for the density of states): 2.1 min on 16 vCPUs (AMD EPYC).", "Together these used 1.9 vCPU-hours."]}}